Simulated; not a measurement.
{"formula": "SnGe3Te4", "space_group": "R3m", "property": "pair of antisites", "of": {"defect": "Ge and Sn on each other's sites", "charge": 0}, "method": {"name": "r²SCAN+rVV10 supercell, relaxed in a fixed cell", "program": "dft", "known_error": "It wasn't checked against measurement; in seven tests a larger cell changed it by up to 0.34 eV, and may change it by more where the two atoms aren't neighbours or leave their sites."}, "notes": ["Two nearby atoms of unlike elements, from among Ge, Sn and Te, were exchanged in a supercell of 64 atoms that repeats every 12.3 Å, and all atoms were relaxed in the fixed cell.", "Only the neutral defect was calculated, though in a crystal with a gap a charged one may cost less.", "An element's sites are numbered in the order in which the structure lists them.", "The values leave out spin–orbit coupling.", "The remaining notes are on the crystal's structure and ground state.", "The ground state's two gaps alone don't show whether spin–orbit coupling has inverted the bands."], "caution": "Some of these results are doubtful; see the notes after them.", "structure": {"cell": {"a": 8.494, "c": 11.069}, "sites": [["Sn", "3a", 0, 0, 0], ["Ge", "9b", 0.1666, 0.8334, 0.315], ["Te", "3a", 0, 0, 0.5189], ["Te", "9b", 0.1694, 0.8306, 0.8517]], "relaxed_in": "r²SCAN+rVV10", "starting_structure": "an ordered model of a disordered alloy, made by putting other elements into a structure from the Materials Project or the Crystallography Open Database and relaxing it with the learned potential PET-OMat"}, "values": {"energy_to_exchange_two_nearby_atoms_eV": -0.13}, "ground_state": {"method": "r²SCAN+rVV10", "program": "dft", "energy_above_hull_meV_per_atom": 38, "magnetic_order": "none"}, "notes_on_the_results": {"notes": ["The cheapest pair is Ge–Sn (4.26 Å), whose exchange takes −0.13 eV. Since that is below zero, the crystal is lower with some atoms exchanged than in this order.", "The mean distance to the atoms that were nearest to each site goes from 2.83 to 3.01 Å with Sn on Ge's site (3 Te) and from 3.07 to 3.01 Å with Ge on Sn's site (6 Te, which end at 2.83 to 3.18 Å).", "The crystal's gap in r²SCAN+rVV10 is 0.10 eV, and the swap leaves no level deep in it, and no free electrons or holes.", "A learned potential (PET-OMat) gave DFT its first guesses, and found no other low minimum by pushing the atoms around this pair, leaving aside any in which it goes back. Also relaxed: Ge–Sn (4.25 Å), at the same energy; Ge–Sn (4.60 Å), at the same energy. Further pairs were relaxed only with that potential, which puts Ge–Te2 (2.83 Å), Ge–Te1 (2.84 Å), Sn–Te2 (2.98 Å) and 4 more higher, though it can misrank them.", "The remaining notes are on the crystal's structure and ground state.", "In r²SCAN+rVV10, a gap as narrow as this crystal's is often half the real one, or less."]}, "run_times": {"this_property": ["The learned potential PET-OMat, relaxations of a supercell with an antisite pair (64 atoms, 10 defect positions): 25 s on 16 vCPUs (AMD EPYC).", "r²SCAN+rVV10 relaxation in a fixed cell, 4 runs (64 atoms, 9 k-points): from 50 s (4 steps) to 72 s (5 steps) on 16 vCPUs (AMD EPYC), summing to 4.0 min.", "r²SCAN+rVV10 single point, 9 runs (64 atoms): from 75 s to 2.1 min (both of those: 3×3×3 k-mesh) on 16 vCPUs (AMD EPYC), summing to 14 min.", "r²SCAN+rVV10 single point, 2 runs (8 atoms): 9 s (72 k-points) and 14 s (6×6×6 k-mesh) on 4 vCPUs (AMD EPYC).", "Together these used 4.9 vCPU-hours.", "Its runs, timed or not, include those on the perfect crystal."]}}